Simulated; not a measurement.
{"formula": "CuInHfS4", "space_group": "Imma", "property": "point defect", "of": {"defect": "Sn on In's site"}, "method": {"name": "r²SCAN supercell at one k-point, searched from several starting structures in PBEsol, corrected for its size, and set against HSE06's band edges", "program": "VASP 6.6.1, with our DFT code for the band edges and the permittivity, and pydefect 0.10.1 for the correction"}, "notes": ["The remaining notes are on the crystal's structure and ground state.", "r²SCAN puts Cu's and Ag's filled d levels too high, so such a compound's gap is typically 0.6 to 1.1 eV too narrow, and can close."], "caution": "Some of these results are doubtful; see the notes after them.", "structure": {"cell": {"a": 7.321, "b": 7.398, "c": 10.643}, "sites": [["Cu", "4e", 0, 0.25, 0.6203], ["In", "4a", 0, 0, 0], ["Hf", "4c", 0.25, 0.25, 0.25], ["S", "8h", 0, 0.0093, 0.2546], ["S", "8i", 0.2469, 0.25, 0.0085]], "relaxed_in": "r²SCAN", "starting_structure": "a calculated one from the Alexandria database"}, "values": {"host_band_gap_eV": 1.3, "stable_charges": [1, 0, -1], "transition_levels": [{"charges": "+1/0", "above_valence_band_eV": 1.28, "below_conduction_band_eV": 0.02}, {"charges": "0/-1", "above_valence_band_eV": 1.28, "below_conduction_band_eV": 0.02}], "formation_energy_with_fermi_level_at_valence_band_top_eV": {"+1": -0.89, "0": 0.39, "-1": 1.67}, "formation_energy_with_fermi_level_in_mid_gap_eV": -0.24, "growth_for_these_energies": {"favours_the_defect": "most", "chemical_potentials_from_elements_at_0_K_eV": {"Sn": -0.51, "In": -1.21}, "in_equilibrium_with": ["the phases into which the crystal would decompose, in its place", "solid HfS₂ from the Materials Project", "solid CuInS₂ from the Materials Project", "solid Cu₃SnS₄ from Alexandria", "solid HfSnS₃ from the Materials Project"]}, "unpaired_electrons": {"+1": 0, "0": 1, "-1": 0}}, "ground_state": {"method": "r²SCAN", "program": "our DFT code", "energy_above_hull_meV_per_atom": 26, "magnetic_order": "none"}, "notes_on_the_results": {"notes": ["Charges from +1 to −1 were calculated, in a supercell of 56 atoms whose images lie 10.4 Å apart. There, at one mean-value k-point, away from Γ, VASP relaxed ten defect structures with PBEsol, and then, with r²SCAN, the best at each charge that the defect held. A relaxation stops, often at its first step in the second functional, once it is predicted to gain under 4 meV more in the first or 8 meV in the second, and that gain is counted. One that runs out of steps may have up to 50 meV left. The size correction (after Kumagai and Oba) uses a static permittivity of 16 to 31 by axis, from our DFT code's perturbation theory with r²SCAN. That functional gives this crystal a direct gap of only 0.54 eV, so the permittivity is a rough one, from a coarse k-mesh that avoids the points of high symmetry.", "Aligned by the mean electrostatic potential, HSE06's valence-band top lies 0.60 eV below r²SCAN's, and its conduction-band bottom 0.14 eV above r²SCAN's, whose gap is 0.56 eV with the supercell's settings. These values leave out spin–orbit coupling, which hardly changes the ground state's gap. Unless it is said below, a deep level stays put while those edges move, so its depth changes by that edge's shift.", "At a charge of +1, it has 6 S at 2.55 to 2.63 Å, where In had 6 S at 2.59 to 2.71 Å. At a charge of 0, with one unpaired electron, it has 6 S at 2.63 to 2.69 Å, where In had 6 S at 2.59 to 2.71 Å. At a charge of −1, it has 6 S at 2.72 to 2.76 Å, where In had 6 S at 2.59 to 2.71 Å.", "These energies put the crystal 26 meV per atom above its competing phases of other formulas, which is within the functional's error, so it is taken as level with them, which narrows the chemical potentials' range or fixes them.", "With the Fermi level less than 0.89 eV above the valence-band top its energy is below zero, so it would form until it had pushed the Fermi level back.", "The level (0/−1) lies inside r²SCAN's own conduction band, and would leave the gap if it moved with that edge to HSE06's. The level (0/−1) lies so near the conduction-band bottom that the charge −1 may not be stable. The charge 0 is stable by only 0.01 eV, which is within this method's error, so it may not be stable at all. Only the nearest neighbours are listed, so longer bonds may be left out."], "on_the_method": {"known_error": "Twenty donors' levels were 0.15 eV from measured ones on average, but the seven deeper than 0.1 eV were 0.4 off and the worst 1.4; formation energies were 0.5 eV off for Schottky and Frenkel pairs, nearly all in halides, and a like calculation of neutral oxygen vacancies was 0.8 eV off."}}, "run_times": {"this_property": ["Our DFT code, r²SCAN single point (14 atoms, 45 k-points): 16 s on 4 vCPUs (Intel Xeon).", "Our DFT code, HSE06 single point (14 atoms, 4×4×4 k-mesh): 1.7 min on 16 vCPUs (Intel Xeon).", "Our DFT code, r²SCAN single point with band energies (14 atoms, 4×4×4 k-mesh, bands at 4 k-points): 14 s on 4 vCPUs (Intel Xeon).", "Our DFT code, r²SCAN DFPT permittivity and Born charges with their ground state (14 atoms, 3×3×3 k-mesh): 4.8 min on 16 vCPUs (Intel Xeon).", "Our DFT code, r²SCAN DFPT Γ-point phonons with their ground state (14 atoms, 3×3×3 k-mesh): 13 min on 16 vCPUs (Intel Xeon).", "pydefect, finite-size charge corrections, 10 runs: 1 to 2 s each on 4 vCPUs (AMD EPYC), summing to 19 s.", "Its runs, timed or not, include those on the perfect crystal, and any on an element, but not those behind its hull of competing phases."]}}